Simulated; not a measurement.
{"formula": "PbMgNiO4", "space_group": "Imma", "property": "effective masses", "method": {"name": "r²SCAN+U without spin–orbit coupling or phonons, as the bare bands' conductivity masses, averaged over each edge's carriers at 300 K", "program": "The DFT code and BoltzTraP2 26.3.1", "known_error": "We have no test on magnets, whose masses depend strongly on the functional and the U."}, "notes": ["A carrier's mass is the harmonic mean over directions.", "The distance to the next band is the least at one k-point, among the states within 0.1 eV of the edge.", "Spin–orbit coupling on its heavy atoms can change the masses markedly.", "The moments are held in their order, which a real crystal may have lost at 300 K. Another order, even of nearly the same energy, can halve or double a heavy mass.", "Values are capped at 50 mₑ. A heavier mass is only rough, and the interpolation's noise can make it far too light.", "These masses can depend strongly on the U, and with the same U two codes differed by a quarter in one of our tests. Real carriers in such a crystal may hop as small polarons, which are left out.", "The remaining notes are on the crystal's structure and ground state.", "In our tests on oxides of divalent Mn or Ni, the gap in r²SCAN with a U was mostly too narrow, by up to 1.8 eV.", "r²SCAN+U can choose the wrong magnetic order, or give one to a crystal that really has none."], "caution": "Some of these results are doubtful; see the notes after them.", "structure": {"cell": {"a": 6.146, "b": 6.424, "c": 8.651}, "sites": [["Pb", "4a", 0, 0, 0], ["Mg", "4e", 0, 0.25, 0.6319], ["Ni", "4c", 0.25, 0.25, 0.25], ["O", "8h", 0, 0.0203, 0.2453], ["O", "8i", 0.244, 0.25, 0.0087]], "relaxed_in": "r²SCAN+U (U = 2.4 eV on Ni)", "starting_structure": "a calculated one from the Alexandria database"}, "values": {"electron_mass_mₑ": 0.33, "electron_masses_by_direction_mₑ": {"along c": 0.31, "along b": 0.33, "along a": 0.36}, "electron_density_of_states_mass_mₑ": 0.33, "effective_density_of_conduction_states_at_300_K_per_cm3": 4.7e+18, "distance_to_the_next_conduction_band_of_its_spin_eV": 1.53, "hole_mass_mₑ": 2.1, "hole_masses_by_direction_mₑ": {"along a": 0.72, "along b": 45, "along c": "over 50"}, "hole_density_of_states_mass_mₑ": 6.7, "effective_density_of_valence_states_at_300_K_per_cm3": 4.3e+20, "distance_to_the_next_valence_band_of_its_spin_eV": 0.35}, "ground_state": {"method": "r²SCAN+U", "program": "dft", "energy_above_hull_meV_per_atom": 40, "magnetic_order": "antiferromagnetic"}, "notes_on_the_results": {"notes": ["Holes: 0.72 mₑ along a, 45.4 along b and 3100 along c, with a harmonic mean of 2.11. Their density-of-states mass, with all bands and valleys, is 6.70 mₑ. At the edge's own wavevector, the next band of its spin lies 0.42 eV lower. Among the states within 0.1 eV of the edge, that vertical distance falls to about 0.35 eV.", "The gap of these bands, 1.00 eV, is well under HSE06's, 1.95, but HSE06 can overstate the gaps of such compounds, so either may be the nearer.", "The magnetic cell is twice as large as the crystal's primitive cell. That folds the bands, so the next band can be the same one, brought from another wavevector."]}, "run_times": {"this_property": ["r²SCAN+U single point with band energies, 7 runs (28 atoms, 108 k-points, spin-polarised): from 16 s (bands at 36 k-points) to 1.7 min (bands at 320 k-points) on 16 vCPUs, summing to 6.7 min.", "BoltzTraP2, band interpolation and Boltzmann transport (28 atoms, 8 bands, 474 irreducible k-points): 11 s on 4 vCPUs (Intel Xeon).", "Together these used 1.8 vCPU-hours."]}}